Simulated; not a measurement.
{"formula": "Y4PdAu3", "space_group": "Pmm2", "property": "orbital make-up of the electronic states", "method": {"name": "r²SCAN, with Löwdin's projections of the states", "program": "our DFT code", "known_error": "In our tests on 61 crystals, our DFT code and VASP agreed within 0.05 eV on a centre and 1 point on a share nine times in ten, but another choice of orbitals often changes a share by 10 to 60% of itself, and typically moves a centre by 0.1 eV, or by 0.3 for an early metal's d and 0.7 for a metal's p."}, "notes": ["Our DFT code projects the states on free atoms' orbitals, made orthogonal by Löwdin's method, and our own script averages over energy, so counts and shares are approximate.", "A shell's centre is the mean energy of the middle 80% of its filled states, over all its element's atoms, and its marks are the means around their 10% and 90% points. Its count includes its share of the bonds, so a formally empty shell has one too.", "Energies are from the Fermi level, and states are counted down to −12 eV, or −17 for Y 4d. A shell may have gaps between its marks, so its centre is a mean and needn't be a level. Weight in a distant band can pull a mark far out, and the centre too.", "Densities of states are of both spins, and are converged to about 5%, except beside narrow peaks and in dips. Those at the Fermi level are averaged over about 0.1 eV, so beside a steep edge they take in its tail.", "The rest of the states lies in shells that aren't named, such as most elements' outer s, or in no orbital, as between the atoms. Most metals' empty p shells aren't projected on, so their neighbours' counts and shares take in part of that weight.", "The d shell of Y is wide enough to take in part of the neighbours' states, so its weight in the filled states and at the Fermi level can be too high.", "These states are calculated without spin–orbit coupling, which would split Au 5d."], "structure": {"cell": {"a": 3.755, "b": 4.638, "c": 10.779}, "sites": [["Y", "1a", 0, 0, 0], ["Y", "1b", 0, 0.5, 0.2829], ["Y", "1c", 0.5, 0, 0.5106], ["Y", "1d", 0.5, 0.5, 0.7796], ["Pd", "1a", 0, 0, 0.729], ["Au", "1b", 0, 0.5, 0.5595], ["Au", "1c", 0.5, 0, 0.2318], ["Au", "1d", 0.5, 0.5, 0.0554]], "relaxed_in": "r²SCAN", "starting_structure": "a calculated one from the Alexandria database"}, "values": {"filled_shells": {"Y 4d": {"electrons_per_atom": 2.1, "centre_eV": -2.35, "lower_mark_eV": -5.7, "upper_mark_eV": -0.3}, "Pd 4d": {"electrons_per_atom": 9.3, "centre_eV": -3.33, "lower_mark_eV": -4.3, "upper_mark_eV": -2.7}, "Au 5d": {"electrons_per_atom": 9.5, "centre_eV": -5.25, "lower_mark_eV": -5.9, "upper_mark_eV": -4.2}}, "states_at_the_fermi_level_per_eV_per_atom": 0.64, "mean_states_per_eV_per_atom_in_ranges_from_the_fermi_level": {"−1.5 to 0 eV": 0.52, "−0.3 to 0 eV": 0.56, "0 to 0.3 eV": 0.71, "0 to 1.5 eV": 0.82}, "shares_at_the_fermi_level_percent": {"Y 4d": 69, "Au 5d": 3, "Pd 4d": 1, "the rest": 27}, "states_at_the_fermi_level_per_eV_per_atom_of_its_element": {"Y 4d": 0.88, "Pd 4d": 0.074, "Au 5d": 0.044}}, "ground_state": {"method": "r²SCAN", "program": "our DFT code", "energy_above_hull_meV_per_atom": 0, "magnetic_order": "none"}, "notes_on_the_results": {"notes": ["Within 1.5 eV of the Fermi level the density of states, per eV and atom and averaged over about 0.1 eV, is highest (1.10) at the upper end of that range. Within 1.5 eV of the Fermi level it is lowest (0.24) at the lower end of that range."]}, "run_times": {"this_property": ["Our DFT code, r²SCAN single point with density of states (8 atoms, 320 k-points, 1,512-point k-mesh for the density of states): 54 s on 16 vCPUs (AMD EPYC)."]}}